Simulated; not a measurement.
{"formula": "CsKNpCl6", "space_group": "P-31c", "property": "relaxed structure and formation energy", "method": {"name": "r²SCAN+rVV10", "program": "dft", "known_error": "On compounds of Pa to Cm in our tests, with or without rVV10, it missed over 50 measured formation enthalpies by 0.07 to 0.08 eV per atom and 147 volumes by 2.2% on average."}, "notes": ["A learned potential took the relaxation's first steps, and DFT finished it. No distortion of lower symmetry was looked for, except any that an order of spins or orbitals brings, so the crystal may be unstable against one.", "The values with spin–orbit coupling rest on a further run, with no atom moved and the spins started along c. All the others leave it out. With Pa to Cm we haven't tested the coupling's effect on the formation energy against measurement, and it can differ much between functionals and between programs.", "The hull is built from a list of measured and predicted phases of these elements, in the same method. Most of those were relaxed by a learned potential and then loosely by DFT, which in a few left the potential's cell as it was.", "In our tests the cohesive energies of Th to Cm missed by up to 1 eV per atom.", "The formation energy is relative to bcc Cs, bcc K, α-Np and Cl₂ molecules.", "Our list of phases has no other structure of this formula, so none was compared.", "A partly filled 5f shell has several states in r²SCAN, and a calculation can end in one that is up to 0.1 eV per atom above the lowest, with another gap and another ranking of the magnetic orders.", "The moments on neptunium are the spins alone, without the orbital moment, which opposes the spin and is usually as large or larger. The real moments on neptunium, and their order, may be quite different, or they may vanish.", "Neptunium has no stable isotope, so this crystal is radioactive.", "With spin–orbit coupling a gap in r²SCAN+rVV10 is usually too narrow, so it needn't be nearer the real one than the gap without.", "r²SCAN+rVV10 can choose the wrong magnetic order, or give one to a crystal that really has none."], "caution": "Some of these results are doubtful; see the notes after them.", "values": {"formation_energy_eV_per_atom": -2.295, "energy_above_hull_meV_per_atom": 57, "cohesive_energy_eV_per_atom": 3.91, "band_gap_eV": 1.83, "gap_is_direct": false, "least_direct_gap_eV": 1.84, "density_g_per_cm3": 3.38, "volume_Å3_per_atom": 33.92, "magnetic_order": "ferromagnetic", "kind_of_order_is_decided_in_this_method": false, "net_moment_μB_per_formula_unit": 3.0, "formation_energy_with_spin_orbit_eV_per_atom": -2.293, "band_gap_with_spin_orbit_eV": 1.59, "dimensions_of_bonding": 3, "is_polar": false, "nearest_neighbours_Å": {"Np–Cl": 2.61, "K–Cl": 3.16, "Cs–Cl": 3.49}, "neighbours": {"Cs": "6 Cl at 3.49 Å", "K": "6 Cl at 3.16 Å", "Np": "6 Cl at 2.61 Å [NpCl₆ octahedron, angles 85 to 94°]", "Cl": "1 Np at 2.61 Å, 1 K at 3.16 Å and 1 Cs at 3.49 Å"}, "lowest_mixture_of_other_formulas": [{"formula": "Cs2NpCl6", "space_group": "P-3m1", "share_of_atoms": 0.5, "formation_energy_eV_per_atom": -2.399, "structure_is_by_analogy": true}, {"formula": "K2NpCl6", "space_group": "P2_1/c", "share_of_atoms": 0.5, "formation_energy_eV_per_atom": -2.307, "structure_is_from": "Alexandria"}], "energy_above_that_mixture_meV_per_atom": 57}, "structure": {"cell": {"a": 8.159, "c": 10.589}, "sites": [["Cs", "2c", "1/3", "2/3", 0.25], ["K", "2b", 0, 0, 0], ["Np", "2d", "2/3", "1/3", 0.25], ["Cl", "12i", 0.0808, 0.3937, 0.6101]], "relaxed_in": "r²SCAN+rVV10", "before_relaxation": {"source": "a calculated one from the Alexandria database", "space_group": "P-31c", "cell": {"a": 8.182, "c": 11.799}, "sites": [["Cs", "2c", "1/3", "2/3", 0.25], ["K", "2b", 0, 0, 0], ["Np", "2d", "2/3", "1/3", 0.25], ["Cl", "12i", 0.0798, 0.3955, 0.6227]]}}, "notes_on_the_results": {"notes": ["The magnetic order is undecided, since the lowest states are too close to rank with confidence. The spins lie 7.1 Å or more apart and hardly couple, so they would be paramagnetic at all but the lowest temperatures.", "The gap depends on the order: in r²SCAN+rVV10 and on the same k-points, another state, with opposed spins and no net moment, has a gap that is 0.08 eV wider.", "The band gap is indirect, from Γ to a point near k = (0.33, 0.33, 0.11). Both edges of the gap belong to the majority spin. The least direct gap within one spin lies at Γ. r²SCAN puts the filled 5f levels of neptunium too high and the empty ones too low, so the real gap may be much wider than r²SCAN's, as it was by 1.5 to 2 eV in our tests of three dioxides. Here k is in the reciprocal axes of the conventional cell."]}, "run_times": {"relaxation_and_ground_state": ["The learned potential PET-OMat, first guess at the structure, which DFT may not use (18 atoms): 13 s on 4 vCPUs (AMD EPYC).", "r²SCAN+rVV10 single point, 6 runs (18 atoms): from 23 s (12 k-points, light settings) to 2.0 min (18 k-points, spin-polarised) on 4 vCPUs (Intel Xeon), summing to 6.0 min.", "r²SCAN+rVV10 single point, 7 runs (spin-polarised): from 15 s (18 atoms, 32 k-points, light settings) to 68 s (18 atoms, 81 k-points) on 16 vCPUs (Intel Xeon), summing to 5.3 min.", "r²SCAN+rVV10 relaxation, 2 runs (18 atoms, spin-polarised): 46 s (3×3×3 k-mesh, 2 steps) and 3.7 min (18 k-points, 11 steps) on 16 vCPUs (Intel Xeon).", "r²SCAN+rVV10 single point with band energies, 3 runs (18 atoms, spin-polarised): from 42 s (12 k-points, bands at 13 k-points) to 53 s (81 k-points, bands at 35 k-points) on 16 vCPUs (Intel Xeon), summing to 2.4 min.", "r²SCAN+rVV10+SOC single point with band energies, 2 runs (18 atoms, 12 k-points): 2.6 min (bands at 13 k-points) and 4.9 min (with a search for the band edges over many further k-points) on 16 vCPUs (Intel Xeon).", "Together these used 5.7 vCPU-hours."]}}